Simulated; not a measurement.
{"formula": "Nb2Ru3Sn", "space_group": "Cmmm", "property": "Mössbauer parameters", "of": {"nucleus": "119Sn"}, "method": {"name": "r²SCAN", "program": "dft", "known_error": "In our tests its isomer shifts missed 27 measured ones by 0.12 mm/s on average, and its splittings were typically a quarter off, and too large for tin(II)."}, "notes": ["The parameters are for atoms at rest. Velocities are for the γ ray of 23.87 keV. The splitting has the sign of eQVzz, for the excited level's tabulated quadrupole moment Q of −132 mb (Stone, IAEA, INDC(NDS)-0833, 2021).", "The isomer shift is against CaSnO₃ or SnO₂, from the density at the nucleus by a straight line that is fitted to the measured shifts of 27 sites. How well it ranks similar crystals hasn't been tested.", "Spin–orbit coupling is left out, which can move the gradients at and beside Sn. In our tests it moved some heavy elements' by next to nothing, and Bi's in Bi₂Se₃ by over half."], "structure": {"cell": {"a": 4.359, "b": 13.069, "c": 3.369}, "sites": [["Nb", "4i", 0, 0.3321, 0], ["Ru", "2c", 0.5, 0, 0.5], ["Ru", "4j", 0, 0.1696, 0.5], ["Sn", "2a", 0, 0, 0]], "relaxed_in": "r²SCAN", "starting_structure": "a calculated one from the Alexandria database"}, "values": {"sites": {"Sn": {"isomer_shift_mm_per_s": 1.33, "quadrupole_splitting_mm_per_s": -0.61, "Vzz_1e21_V_per_m2": 7.0, "asymmetry": 0.51, "Vzz_axis": "along c"}}}, "ground_state": {"method": "r²SCAN", "program": "dft", "energy_above_hull_meV_per_atom": 116, "magnetic_order": "none"}, "notes_on_the_results": {"notes": ["By Löwdin's projections, Sn's valence shell holds 1.24 s and 2.81 p electrons, of which the p orbital along the axis of Vzz holds 0.85 electrons, and the two across it 0.98 each on average. These counts move charge from anions to cations, so they compare only between sites with like neighbours, and to about 0.03 electron. In our tests an imbalance of under 0.2 electron followed the gradient poorly. In a few test crystals an s electron was worth about +3.6 mm/s of shift, and a p electron −0.4."]}, "run_times": {"this_property": ["r²SCAN single point with electric field gradients (6 atoms, 4,200 k-points): 17 s on 16 vCPUs (AMD EPYC).", "r²SCAN single point with electric field gradients (6 atoms, 1,920 k-points): 32 s on 4 vCPUs (AMD EPYC).", "r²SCAN single point (6 atoms, 972 k-points): 13 s on 4 vCPUs (AMD EPYC).", "Together these used 7.5 vCPU-minutes."]}}